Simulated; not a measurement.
{"formula": "MnCu12Zn3", "space_group": "P4/mmm", "property": "relaxed structure and formation energy", "method": {"name": "r²SCAN", "program": "dft", "known_error": "On magnetic metals in our tests, it missed measured formation enthalpies by 0.08 eV per atom and volumes by 2% on average. Its competing phases and elements may have used any of our builds. Put on one zero, their energies agreed within 0.13 meV per atom in nine of ten, but about one magnetic run in fifty ended in another state."}, "notes": ["A learned potential took the relaxation's first steps, and DFT finished it. No distortion of lower symmetry was looked for, except any that an order of spins or orbitals brings, so the crystal may be unstable against one.", "The hull is built from a list of measured and predicted phases of these elements, in the same method. Most of those were relaxed by a learned potential and then loosely by DFT, which in a few left the potential's cell as it was.", "In our tests the cohesive energies of 22 transition metals missed by 0.4 eV per atom on average, and a compound carries its elements' errors in proportion.", "The states at the Fermi level are averaged over about 0.1 eV.", "A label such as Cu1 counts that element's sites, in the structure's order.", "The formation energy is relative to antiferromagnetic δ-Mn (lower in r²SCAN than its usual form), fcc Cu and hcp Zn.", "Our list of phases has no other structure of this formula, so none was compared.", "r²SCAN can give a metal moments that are too large, or that the real one lacks, and can choose the wrong order."], "caution": "Some of these results are doubtful; see the notes after them.", "values": {"formation_energy_eV_per_atom": -0.056, "energy_above_hull_meV_per_atom": 12, "cohesive_energy_eV_per_atom": 3.45, "band_gap_eV": 0.0, "states_at_fermi_level_per_eV_per_atom": 0.3, "unenhanced_sommerfeld_coefficient_mJ_per_K2_per_mol_of_atoms": 0.7, "density_g_per_cm3": 8.75, "volume_Å3_per_atom": 12.02, "magnetic_order": "antiferromagnetic", "kind_of_order_is_decided_in_this_method": true, "net_moment_μB_per_formula_unit": 0.0, "dimensions_of_bonding": 3, "is_polar": false, "nearest_neighbours_Å": {"Cu–Cu": 2.56, "Cu–Zn": 2.56, "Mn–Cu": 2.58}, "neighbours": {"Mn": "12 Cu (4 at 2.58 and 8 at 2.59 Å) [cuboctahedron]", "Cu1": "4 Mn at 2.58 Å and 8 Cu at 2.59 Å [cuboctahedron]", "Cu2, Cu3 and Cu5": "8 Cu at 2.56 to 2.58 Å and 4 Zn at 2.56 to 2.58 Å [cuboctahedron]", "Cu4": "2 Zn at 2.56 Å, 8 Cu (2 at 2.56, 4 at 2.58 and 2 at 2.59 Å) and 2 Mn at 2.59 Å [cuboctahedron]", "Zn1 and Zn2": "12 Cu at 2.56 to 2.58 Å [cuboctahedron]"}, "shortest_distances_of_other_pairs_Å": {"Zn–Zn": 3.6, "Mn–Mn": 3.64, "Mn–Zn": 3.65}, "lowest_mixture_of_other_formulas": [{"formula": "Cu3Zn", "space_group": "Pm-3m", "share_of_atoms": 0.75, "formation_energy_eV_per_atom": -0.076, "structure_is_by_analogy": true}, {"formula": "MnCu4", "space_group": "I4/m", "share_of_atoms": 0.223, "formation_energy_eV_per_atom": -0.036, "structure_is_by_analogy": true}, {"formula": "Mn2Cu", "space_group": "I4/mmm", "share_of_atoms": 0.027, "formation_energy_eV_per_atom": -0.118, "structure_is_from": "our own calculations"}], "energy_above_that_mixture_meV_per_atom": 12}, "structure": {"cell": {"a": 3.644, "c": 14.483}, "sites": [["Mn", "1a", 0, 0, 0], ["Cu", "1c", 0.5, 0.5, 0], ["Cu", "1d", 0.5, 0.5, 0.5], ["Cu", "2h", 0.5, 0.5, 0.2519], ["Cu", "4i", 0, 0.5, 0.1273], ["Cu", "4i", 0, 0.5, 0.3758], ["Zn", "1b", 0, 0, 0.5], ["Zn", "2g", 0, 0, 0.2517]], "relaxed_in": "r²SCAN", "before_relaxation": {"source": "a calculated one from the Alexandria database", "space_group": "P4/mmm", "cell": {"a": 3.706, "c": 14.523}, "sites": [["Mn", "1a", 0, 0, 0], ["Cu", "1c", 0.5, 0.5, 0], ["Cu", "1d", 0.5, 0.5, 0.5], ["Cu", "2h", 0.5, 0.5, 0.2504], ["Cu", "4i", 0, 0.5, 0.1252], ["Cu", "4i", 0, 0.5, 0.3749], ["Zn", "1b", 0, 0, 0.5], ["Zn", "2g", 0, 0, 0.2501]]}}, "notes_on_the_results": {"notes": ["A non-collinear magnetic order, of which none was calculated, is likely to be lower."]}, "run_times": {"relaxation_and_ground_state": ["The learned potential PET-OMat, first guess at the structure, which DFT may not use (16 atoms): 9 s on 4 vCPUs (AMD EPYC).", "r²SCAN single point, 4 runs (16 atoms, spin-polarised): from 20 s (50 k-points) to 51 s (256 k-points, light settings) on 4 vCPUs (Intel Xeon), summing to 2.5 min.", "r²SCAN single point, 11 runs (spin-polarised): from 17 s (32 atoms, 100 k-points, light settings) to 6.7 min (64 atoms, 512 k-points) on 16 vCPUs, summing to 15 min.", "r²SCAN relaxation, 5 runs (spin-polarised): from 15 s (16 atoms, 196 k-points, 5 steps) to 4.9 min (64 atoms, 48 k-points, 7 steps) on 16 vCPUs, summing to 14 min.", "r²SCAN relaxation (64 atoms, 512 k-points, spin-polarised, 6 steps): 14 min on 32 vCPUs (AMD EPYC).", "r²SCAN single point with band energies (64 atoms, 512 k-points, bands at 78 k-points, spin-polarised): 9.5 min on 16 vCPUs (AMD EPYC).", "Together these used 18 vCPU-hours."]}}